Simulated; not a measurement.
{"formula": "PdSeO3", "space_group": "Pnma", "property": "lattice thermal conductivity", "of": {"temperature_K": 600}, "method": {"name": "the phonons' Boltzmann equation with three-phonon, four-phonon and isotope scattering, and wave-like tunnelling between branches, on forces from r²SCAN", "program": "The DFT code, phono3py 4.13 and FourPhonon 1.3, with our own scripts for the force constants", "known_error": "In our test of r²SCAN near 300 K on 7 crystals with such strongly damped phonons, it was typically a factor of 1.4 from the measured value, and mostly too low."}, "notes": ["The crystal is taken as perfectly ordered, and any mixing of its elements on one kind of site, as in a solid solution, would usually lower the conductivity, and greatly if their masses differ widely.", "The conductivity is a mean over directions, for the perfect lattice as it is at 0 K, whether or not that survives to this temperature.", "The force constants were fitted to the forces in 70 randomly displaced supercells, with Born charges found by perturbation theory with r²SCAN.", "The strongest bonds set the cubic forces' share, which says little of a loosely held atom.", "The carriers' medians are weighted by the heat that each mode carries, and that of the free path needn't be the product of the other two. These medians follow whichever modes still carry the heat, so more scattering can raise them.", "The carriers' speed along a direction is only its part that way, and the figures that name no direction are of the mean.", "Branches are counted from the lowest at each wavevector.", "The phonons' mesh has 343 wavevectors, and a listed mode's share of the heat is that of all its equivalent wavevectors together. The modes nearest Γ also stand for the longer waves that the mesh misses, so their shares, and those of the lowest frequencies, depend on the mesh. The four-phonon rates are sampled at random, so the lifetime and share of a mode that is scattered mostly that way can be far off.", "Tunnelling between branches is in the conductivity, and is left out of the shares of the heat and of the medians.", "An element's sites are numbered in the order in which the structure lists them.", "Wavevectors q are in the reciprocal axes of the conventional cell.", "The remaining notes are on the crystal's structure and ground state.", "In our tests on compounds of Rh, Ir, Pd, Pt or Au with oxygen or a halogen, the gap in r²SCAN was typically 30 to 50% narrower than HSE06's, which may itself be too wide."], "caution": "Some of these results are doubtful; see the notes after them.", "values": {"conductivity_W_per_m_K": 3.1, "conductivity_by_axis_W_per_m_K": {"a": 2.5, "b": 5.4, "c": 1.5}, "isotopically_pure_conductivity_W_per_m_K": 3.2, "conductivity_in_100_nm_grains_W_per_m_K": 2.5, "conductivity_by_axis_within_one_100_nm_grain_W_per_m_K": {"a": 2.0, "b": 4.3, "c": 1.2}, "frequency_below_which_heat_is_carried_in_100_nm_grains_cm-1": {"50%": 62, "90%": 204}, "percent_of_heat_by_the_lowest_three_branches_in_100_nm_grains": 53, "lattice_thermal_diffusivity_mm2_per_s": 1.1, "isochoric_heat_capacity_MJ_per_m3_K": 2.75, "heat_carriers": {"median_free_path_nm": 15, "median_speed_km_per_s": 2.4, "median_lifetime_ps": 5.7, "percent_of_heat_capacity_that_carries_half_the_heat": 1.1}, "heat_carriers_along_the_best_direction": {"median_speed_km_per_s": 2.2, "median_lifetime_ps": 5.3, "percent_of_heat_capacity_that_carries_half_the_heat": 0.82}, "heat_carriers_along_the_worst_direction": {"median_speed_km_per_s": 1.4, "median_lifetime_ps": 7.0, "percent_of_heat_capacity_that_carries_half_the_heat": 0.41}, "frequency_below_which_heat_is_carried_cm-1": {"50%": 52, "90%": 169}, "percent_of_heat_by_frequency_cm-1": {"0 to 50": 48, "50 to 100": 33, "100 to 150": 7, "150 to 200": 4, "200 to 250": 2, "250 to 300": 2, "over 300": 4}, "percent_of_heat_by_branch": {"1": 23, "2": 24, "3": 15, "4": 11, "5": 4, "6": 2, "7 to 60": 21}, "modes_that_carry_the_most_heat": [{"branch": 2, "at": "q = (1/7, 0, 0)", "equivalent_wavevectors": 2, "frequency_cm-1": 24, "speed_km_per_s": 3.4, "lifetime_ps": 46, "percent_of_heat": 3.0}, {"branch": 2, "at": "q = (0, 1/7, 0)", "equivalent_wavevectors": 2, "frequency_cm-1": 23, "speed_km_per_s": 3.4, "lifetime_ps": 44, "percent_of_heat": 2.8}, {"branch": 3, "at": "q = (0, 1/7, 0)", "equivalent_wavevectors": 2, "frequency_cm-1": 33, "speed_km_per_s": 4.7, "lifetime_ps": 22, "percent_of_heat": 2.6}, {"branch": 1, "at": "q = (0, 1/7, 0)", "equivalent_wavevectors": 2, "frequency_cm-1": 17, "speed_km_per_s": 2.6, "lifetime_ps": 70, "percent_of_heat": 2.5}, {"branch": 3, "at": "q = (0, 1/7, 1/7)", "equivalent_wavevectors": 4, "frequency_cm-1": 43, "speed_km_per_s": 4.2, "lifetime_ps": 12, "percent_of_heat": 2.2}, {"branch": 2, "at": "q = (1/7, 0, 1/7)", "equivalent_wavevectors": 4, "frequency_cm-1": 31, "speed_km_per_s": 2.9, "lifetime_ps": 25, "percent_of_heat": 2.2}, {"branch": 1, "at": "q = (1/7, 1/7, 0)", "equivalent_wavevectors": 4, "frequency_cm-1": 21, "speed_km_per_s": 2.4, "lifetime_ps": 34, "percent_of_heat": 1.9}, {"branch": 2, "at": "q = (0, 1/7, 1/7)", "equivalent_wavevectors": 4, "frequency_cm-1": 27, "speed_km_per_s": 2.9, "lifetime_ps": 21, "percent_of_heat": 1.9}], "heat_capacity_weighted_anharmonic_linewidth_percent_of_frequency": 4.0, "cubic_forces_at_classical_thermal_displacements_percent_of_harmonic": 23, "four_phonon_percent_of_heat_carrying_phonons_scattering": 25, "tunnelling_percent_of_conductivity": 12}, "structure": {"cell": {"a": 6.716, "b": 7.009, "c": 5.904}, "sites": [["Pd", "4a", 0, 0, 0], ["Se", "4c", 0.0665, 0.25, 0.4632], ["O", "4c", 0.0756, 0.25, 0.154], ["O", "8d", 0.2081, 0.0571, 0.5177]], "relaxed_in": "r²SCAN", "starting_structure": "a calculated one from the Alexandria database"}, "ground_state": {"method": "r²SCAN", "program": "dft", "energy_above_hull_meV_per_atom": 20, "magnetic_order": "none"}, "notes_on_the_results": {"notes": ["The conductivity would be 34% higher without four-phonon scattering, and 1% lower in the relaxation-time approximation.", "Our own correction for the longest sound waves, which phono3py's mesh samples poorly, gives 11% of the conductivity.", "The grains' walls are taken to scatter every phonon. The conductivity in grains includes 0.39 W/(m K) of tunnelling, which was calculated again with the walls' scattering added to the modes' widths. The values by axis within one grain include tunnelling.", "Tunnelling isn't calculated again for the mean values without four-phonon scattering and with one isotope of each element, but is held at 0.38 W/(m K).", "By the fitted force constants, the lowest optical mode at Γ is 30 cm⁻¹, with 48% of its kinetic energy on Pd, 34% on O (32% on O2) and 18% on Se; and the lowest mode of the waves that double the cell, at q = (0, 0, 1/2), is 45 cm⁻¹, moving the atoms mostly along a, with 48% of its kinetic energy on Pd, 31% on Se and 21% on O (15% on O2). Under 40 cm⁻¹ the fit can be off by tens of cm⁻¹, and can hide a weak instability. A mode can be low because its atoms are heavy, so these shares needn't show which atom is held most loosely.", "At 600 K its phonons are strongly damped. Heat then also shifts their frequencies, which is left out, and can change the value by a third or more.", "A separate calculation of its harmonic spectrum, by frozen waves, found no imaginary mode at its own wavevectors.", "The remaining notes are on the crystal's structure and ground state.", "The crystal lies 20 meV per atom above another structure of this formula, a measured one (COD 4333283) in space group P2_1/m."]}, "run_times": {"this_property": ["Drawing of randomly displaced supercells: 1 s on 4 vCPUs (AMD EPYC).", "r²SCAN single point, 74 runs: from 10 s (100 atoms, 6 k-points) to 54 s (100 atoms, 2×2×2 k-mesh) on 16 vCPUs, summing to 30 min.", "r²SCAN DFPT permittivity and Born charges with their ground state (20 atoms, 54 k-points, further k-points of its own for the field's response): 33 s on 16 vCPUs (Intel Xeon).", "phono3py and FourPhonon, phonon Boltzmann transport with three-phonon scattering and randomly sampled four-phonon processes, after a fit of force constants to given forces (20 atoms, 343 three-phonon q-points): 3.3 min on 16 vCPUs (Intel Xeon).", "Together these used 9.0 vCPU-hours."]}}